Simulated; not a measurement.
{"formula": "Na2Ti2Sb2O", "space_group": "I4/mmm", "property": "relaxed structure and ground state", "method": {"name": "optB88-vdW", "program": "VASP 6.6.1", "in_general": "The crystal is relaxed with density functional theory in VASP, a plane-wave PAW code, using optB88-vdW, a nonlocal van der Waals functional, with spin. DFT starts from a learned potential's guess (PET-MAD or PET-OMat) where that lies near the starting structure, and from the starting structure too where the guess goes far. A few collinear magnetic orders are tried wherever a moment survives, and the relaxation keeps the starting symmetry unless such an order lowers it. All this is at 0 K, for perfectly ordered crystals, without zero-point energy, spin–orbit coupling or a Hubbard U. VASP gives the energies, forces and stresses, and our own optimiser moves the atoms and the cell, with the stress corrected for the finite cutoff.", "caveats": ["The ground state's runs didn't search the filling of the open d or f shell, so a state of lower energy, perhaps with a gap, may have been missed."]}, "structure": {"cell": {"a": 4.14, "c": 16.599}, "sites": [["Na", "4e", 0, 0, 0.1827], ["Ti", "4c", 0, 0.5, 0], ["Sb", "4e", 0, 0, 0.3778], ["O", "2a", 0, 0, 0]], "relaxed_in": "optB88-vdW", "starting_structure": "a measured one from the Crystallography Open Database", "before_relaxation": {"space_group": "I4/mmm", "cell": {"a": 4.153, "c": 16.56}, "sites": [["Na", "4e", 0, 0, 0.1812], ["Ti", "4c", 0, 0.5, 0], ["Sb", "4e", 0, 0, 0.3785], ["O", "2a", 0, 0, 0]]}}, "values": {"volume_Å3_per_atom": 20.33, "density_g_per_cm3": 4.68, "formation_energy_eV_per_atom": -1.192, "band_gap_eV": 0.0, "magnetic_order": "ferromagnetic", "net_spin_moment_μB_per_formula_unit": 0.41, "largest_atomic_spin_moment_μB": 0.13}, "measured": ["Measured at an unlisted temperature: a = 4.153 Å and c = 16.560 Å (Ozawa et al., Journal of Solid State Chemistry 153, 275, 2000; COD 1521710). The relaxed volume is 0.4% smaller. In the measured cell, the relaxed fractional coordinates put every atom within 0.03 Å of its measured place."], "notes_on_the_results": {"notes": ["Relaxed Na₂Ti₂Sb₂O: space group I4/mmm, 7 atoms in the primitive cell, 20.33 Å³ per atom, 4.68 g/cm³", "Neighbours: Na has 1 O at 3.03 Å and 5 Sb (4 at 3.10 and 1 at 3.24 Å). Ti has 2 O at 2.07 Å (180° apart), 4 Sb at 2.90 Å and 4 Ti at 2.93 Å. Sb has 4 Ti at 2.90 Å and 5 Na (4 at 3.10 and 1 at 3.24 Å). O has 4 Ti at 2.07 Å and 2 Na at 3.03 Å [OTi₄ square]. The shortest Na–Ti distance is 3.67 Å and Na–Na 3.68 Å.", "Formation energy: −1.192 eV per atom, from bcc Na (space group Im-3m), hcp Ti (space group P6_3/mmc), rhombohedral Sb (space group R-3m) and O₂ molecules.", "Magnetism: undecided, since no order with opposed spins was tried. The results here are for parallel spins, which make it ferromagnetic, with a net moment of 0.41 μB per formula unit (μ₀M = 0.034 T). The pairs that O bridges at over 140° are Ti–O–Ti at 4.14 Å (180°). The moments within atomic spheres, whose radii are about 0.4 of each atom's shortest bond and so grow with it, are Ti 0.13 μB. DFT often gives a metal weak moments that the real one lacks, so these may not be real.", "This is the lowest state found from two collinear starts. On the structure relaxed from parallel spins, rougher runs with fewer k-points give the states these energies in meV per Ti: parallel, 0; no moments, +0.4. With the full k-points, and relaxed only where that promised a gain, the best other state lies 2.4 meV per Ti higher.", "Band gap (optB88-vdW): none, so it is a metal. The density of states at the Fermi level, averaged over about 0.1 eV, is 0.57 per eV per atom. Its spin polarisation is 25%, in favour of the minority spin."]}, "run_times": {"this_calculation": ["VASP, optB88-vdW single point, 5 runs (7 atoms): from 35 s (243 k-points, light settings) to 1.9 min (400 k-points, spin-polarised) on 16 vCPUs, summing to 6.0 min.", "The learned potential PET-OMat, finite-difference Hessian to precondition DFT's relaxation, 3 runs (7 atoms): 7 to 12 s each on 4 vCPUs, summing to 28 s.", "VASP, optB88-vdW relaxation, 3 runs (7 atoms, spin-polarised): from 3.4 min (147 k-points, 3 steps) to 4.3 min (400 k-points, 3 steps) on 16 vCPUs, summing to 12 min.", "VASP, optB88-vdW single point with band energies (7 atoms, 400 k-points, bands at 87 k-points, spin-polarised): 2.9 min on 16 vCPUs (AMD EPYC).", "Together these used 5.5 vCPU-hours."]}}